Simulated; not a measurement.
{"formula": "Mg3Mn2O8", "space_group": "Cmce", "property": "band gap and magnetic moments under pressure", "method": {"name": "r²SCAN+U (U = 1.7 eV on Mn), from cells of slightly less and more volume with the shape and atoms relaxed, at 0 K", "program": "dft", "known_error": "In our tests of r²SCAN on nine mostly stiff crystals without moments, the gap's dE/d ln V was on average 1.0 eV from the measured one and its dE/dP 7 meV per GPa, though a soft crystal's error per GPa can be many times that, and those tests say nothing of a magnet's slopes."}, "notes": ["The remaining notes are on the crystal's structure and ground state.", "In our tests on oxides, the gap in r²SCAN with a U missed measured ones by 0.5 eV on average, and was about as often too wide as too narrow.", "r²SCAN+U can choose the wrong magnetic order, or give one to a crystal that really has none."], "structure": {"cell": {"a": 6.03, "b": 11.301, "c": 8.221}, "sites": [["Mg", "4a", 0, 0, 0], ["Mg", "8e", 0.25, 0.1367, 0.25], ["Mn", "8f", 0, 0.12, 0.6202], ["O", "8f", 0, 0.0039, 0.2472], ["O", "8f", 0, 0.2467, 0.7281], ["O", "16g", 0.2278, 0.1187, 0.5029]], "relaxed_in": "r²SCAN+U (U = 1.7 eV on Mn)", "starting_structure": "a guess, made by putting other elements into another crystal's structure, and relaxing or resizing it with learned potentials"}, "values": {"gap_slope_with_pressure_meV_per_GPa": 14.4, "gap_slope_with_log_volume_eV": -1.75, "least_direct_gap_slope_with_log_volume_eV": -1.71, "log_moment_slope_with_log_volume": 0.16, "hydrostatic_bulk_modulus_GPa": 121}, "ground_state": {"method": "r²SCAN+U", "program": "dft", "energy_above_hull_meV_per_atom": 205, "band_gap_eV": 1.43, "magnetic_order": "antiferromagnetic"}, "notes_on_the_results": {"notes": ["With 2% less and more volume (steps of 0.02 in ln V), and the shape and atoms relaxed, in the same magnetic order, the pressure changes by +2.53 and −2.33 GPa, which is a bulk modulus of 121 GPa. Each 1% of volume changes a by 0.37%, b by 0.29% and c by 0.34%.", "The r²SCAN+U gap changes by +35 meV when squeezed and by −35 meV when stretched, so dE/d ln V is −1.75 eV and dE/dP is 14.4 meV per GPa.", "The least direct gap changes by +34 meV when squeezed and by −34 meV when stretched, so its dE/d ln V is −1.71 eV and its dE/dP is 14.1 meV per GPa.", "The integral of the spin density's size, which is 0.35 μB per atom, changes by −0.32% when squeezed and by +0.32% when stretched, so d ln m/d ln V is 0.16."]}, "run_times": {"this_property": ["r²SCAN+U relaxation in a fixed cell, 6 runs (52 atoms, 72 k-points, spin-polarised): from 50 s (2 steps) to 2.1 min (4 steps) on 16 vCPUs (Intel Xeon), summing to 7.7 min.", "r²SCAN+U single point with band energies, 3 runs (52 atoms, 72 k-points, spin-polarised): from 28 s to 75 s (both of those: bands at 34 k-points) on 16 vCPUs, summing to 2.6 min.", "Together these used 2.7 vCPU-hours."]}}